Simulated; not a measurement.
{"formula": "La2Rh2Ga", "space_group": "C2/c", "property": "plasma frequency and Fermi velocity", "method": {"name": "r²SCAN", "program": "The DFT code and BoltzTraP2 26.3.1", "known_error": "In our tests on 28 metals, its plasma frequencies missed the measured ones by 13% in the median and were mostly too high, most of all in the magnets Fe and FeSn, at 1.7 and 2.6 times the measured."}, "notes": ["BoltzTraP2 interpolated the bands from 2076 irreducible k-points. The sums over the Fermi surface are at 300 K, without spin–orbit coupling. The plasma frequency is Drude's, unscreened. All electrons are taken to have one mean free path λ, which isn't calculated. Correlations that make electrons heavier are left out."], "values": {"plasma_frequency_eV": 2.32, "rms_fermi_velocity_1e5_m_per_s": 3.31, "resistivity_times_mean_free_path_1e-16_ohm_m2": 33.3, "lowest_plasma_frequency_eV": 2.18, "highest_plasma_frequency_eV": 2.47, "resistivity_times_mean_free_path_along_best_axis_1e-16_ohm_m2": 29.7, "resistivity_times_mean_free_path_along_worst_axis_1e-16_ohm_m2": 35.5}, "structure": {"cell": {"a": 10.199, "b": 5.664, "c": 7.926, "beta": 105.82}, "sites": [["La", "8f", 0.1465, 0.1545, 0.1488], ["Rh", "8f", 0.13, 0.3646, 0.5106], ["Ga", "4e", 0, 0.6348, 0.25]], "relaxed_in": "r²SCAN", "starting_structure": "a calculated one from the Alexandria database"}, "ground_state": {"method": "r²SCAN", "program": "dft", "energy_above_hull_meV_per_atom": 2, "magnetic_order": "none"}, "notes_on_the_results": {"notes": ["The plasma frequency is 2.47 eV at 7° from c, 2.29 at 7° from the normal to the bc plane and 2.18 along b, with a root mean square of 2.32. On their own k-mesh, these sums have 0.41 states per eV and atom at the Fermi level.", "The resistivity times λ is 29.7 × 10⁻¹⁶ Ω m² at 7° from the normal to the ab plane, 35.2 at 7° from a and 35.5 along b, with a harmonic mean of 33.3."]}, "run_times": {"this_property": ["r²SCAN single point with band energies, 8 runs (10 atoms, 200 k-points): from 14 s (bands at 93 k-points) to 38 s (bands at 1,038 k-points) on 16 vCPUs (AMD EPYC), summing to 3.2 min.", "BoltzTraP2, band interpolation and Boltzmann transport, 4 runs (10 atoms, 6 bands): from 3 s (277 irreducible k-points) to 17 s (2,076 irreducible k-points) on 4 vCPUs (AMD EPYC), summing to 28 s.", "Together these used 54 vCPU-minutes."]}}